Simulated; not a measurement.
{"formula": "CuI", "space_group": "P6_3mc", "property": "lattice thermal conductivity", "of": {"temperature_K": 600}, "method": {"name": "the phonons' Boltzmann equation with three-phonon, four-phonon and isotope scattering, and wave-like tunnelling between branches, on forces from r²SCAN+rVV10", "program": "The DFT code, phono3py 4.13 and FourPhonon 1.3, with our own scripts for the force constants", "known_error": "In our tests near 300 K, some in PBEsol, crystals that were too anharmonic for this method or had imaginary modes came out at 0.3 to 4 times the measured value."}, "notes": ["Wavevectors q are in the reciprocal axes of the conventional cell.", "The values leave out spin–orbit coupling.", "The remaining notes are on the crystal's structure and ground state.", "r²SCAN binds monovalent Cu in halides too weakly against divalent Cu and the metal, by 0.3 to 0.5 eV for each Cu atom in our tests against measurement. So it makes the real CuCl, CuBr and CuI unstable, and halides with less Cu too stable.", "r²SCAN+rVV10 puts Cu's and Ag's filled d levels too high, so such a compound's gap is typically 1 to 2 eV too narrow, and can close.", "With spin–orbit coupling a gap in r²SCAN+rVV10 is usually too narrow, so it needn't be nearer the real one than the gap without."], "caution": "Some of these results are doubtful; see the notes after them.", "structure": {"cell": {"a": 4.212, "c": 6.958}, "sites": [["Cu", "2b", "1/3", "2/3", 0], ["I", "2b", "1/3", "2/3", 0.3711]], "relaxed_in": "r²SCAN+rVV10", "starting_structure": "a calculated one from the Materials Project"}, "values": {"conductivity_W_per_m_K": null}, "ground_state": {"method": "r²SCAN+rVV10", "program": "dft", "energy_above_hull_meV_per_atom": 28, "magnetic_order": "none"}, "notes_on_the_results": {"notes": ["The conductivity isn't settled, since in displacements as large as thermal motion's at 600 K the cubic forces are 42.5% of the harmonic ones, and we trust force constants of the lattice at rest only up to 30%. The fitted force constants give no imaginary phonon.", "Its phonons' widths are on average 11.5% of their frequencies, where we trust this perturbation theory only up to 8%. Without four-phonon scattering, whose calculated rates are unsure once they are so high, the mean width would be 3.6%. The solution itself came to 1.83 W/(m K), as a mean over directions. That and the figures below may be far off, and count as no values. In our tests, crystals that were too anharmonic mostly came out at 0.4 to 0.9 times their measured conductivities, but CuI at 4 times. The force constants were fitted to the forces in 108 randomly displaced supercells, with Born charges found by perturbation theory with r²SCAN.", "By direction, the solution came to 1.79 W/(m K) in the plane of a and b, and 1.93 along c.", "The heat capacity is 1.54 MJ/(m³ K). In displacements as large as classical thermal motion's, the cubic forces are 42% of the harmonic ones. The strongest bonds set that figure, which says little of a loosely held atom. Over all the modes, most of which carry little heat, the phonons' widths are on average 11.5% of their frequencies, and would be 3.6% without four-phonon scattering. Four-phonon collisions make 49% of the scattering of those that carry the heat.", "Half of the heat is carried by phonons below 26 cm⁻¹, and nine tenths below 68, in a spectrum that reaches 160. Half is carried by free paths of over 35 nm, in modes that hold 0.88% of the heat capacity. Half is carried by phonons that are faster than 1.6 km/s, and half by those that live longer than 21 ps. These medians follow whichever modes still carry the heat, so more scattering can raise them.", "By frequency, in steps of 10 cm⁻¹ from zero, the shares of the heat are 8, 26, 23, 12, 10, 6, 5 and 4%, with 5% above 80. By branch, counted from the lowest at each wavevector, the first 6 carry 24, 29, 22, 7, 15 and 1%, and the other 6 together 1%.", "These are the 8 modes with the largest shares of the heat on this mesh of 3,971 wavevectors, each with its number of equivalent wavevectors, its frequency, speed and lifetime, and their joint share: branch 3 at q = (1/19, 0, 0), ×6, 16 cm⁻¹, 3.4 km/s, 100 ps, 6.9%; branch 3 at q = (1/19, 0, 1/11), ×12, 22 cm⁻¹, 3.3 km/s, 53 ps, 6.0%; branch 2 at q = (1/19, 0, 1/11), ×12, 12 cm⁻¹, 1.9 km/s, 98 ps, 3.7%; branch 3 at q = (0, 0, 1/11), ×2, 17 cm⁻¹, 3.8 km/s, 98 ps, 2.9%; branch 2 at q = (1/19, 0, 0), ×6, 8 cm⁻¹, 1.5 km/s, 160 ps, 2.4%; branch 1 at q = (1/19, 0, 0), ×6, 7 cm⁻¹, 1.5 km/s, 170 ps, 2.3%; branch 1 at q = (1/19, 0, 1/11), ×12, 10 cm⁻¹, 1.5 km/s, 83 ps, 1.9%; branch 2 at q = (1/19, 1/19, 1/11), ×12, 16 cm⁻¹, 1.8 km/s, 69 ps, 1.9%. The modes nearest Γ also stand for the longer waves that the mesh misses, so their shares, and those of the lowest frequencies, depend on the mesh. The four-phonon rates are sampled at random, so the lifetime and share of a mode that is scattered mostly that way can be far off.", "It would be 131% higher without four-phonon scattering, the same with one isotope of each element, and 2% lower by relaxation times, which treat every collision as resisting the flow. The rise without four-phonon scattering is more than those collisions' share suggests, partly since it rests on modes with little other scattering, which are sampled coarsely. Tunnelling between modes gives 5% of it, or 0.09 W/(m K), which is left out of the shares of the heat above. Our own correction for the longest sound waves, which phono3py's mesh samples poorly, gives 11% of the conductivity. In grains of 100 nm, whose walls scatter every phonon, it is 1.22 W/(m K), or 67% as much. That includes 0.09 W/(m K) of tunnelling, which was calculated again with the walls' scattering added to the modes' widths. Of the heat in those grains, tunnelling aside, half is carried below 35 cm⁻¹ and nine tenths below 75, and the lowest three branches carry 66%. With tunnelling, the conductivity within such a grain is 1.20 W/(m K) along a, 1.20 along b and 1.27 along c. Tunnelling isn't calculated again for the mean values without four-phonon scattering and with one isotope of each element, but is held at 0.09 W/(m K).", "By the fitted force constants, the lowest optical mode at Γ is 35 cm⁻¹, moving the atoms mostly perpendicular to c, with 59% of its kinetic energy on I and 41% on Cu; and the lowest mode of the waves that double the cell, at A, is 28 cm⁻¹, moving the atoms mostly perpendicular to c, with 63% of its kinetic energy on I and 37% on Cu. Under 40 cm⁻¹ the fit can be off by tens of cm⁻¹, and can hide a weak instability. A mode can be low because its atoms are heavy, so these shares needn't show which atom is held most loosely.", "At 600 K its phonons are strongly damped. Heat then also shifts their frequencies, which is left out, and can change the value by a third or more.", "A separate calculation of its harmonic spectrum, by frozen waves, found no imaginary mode at its own wavevectors.", "The remaining notes are on the crystal's structure and ground state.", "Another structure of this formula, one from the Materials Project in space group P3m1, lies 14 meV per atom below the crystal."]}, "run_times": {"this_property": ["Drawing of randomly displaced supercells: 1 s on 4 vCPUs (AMD EPYC).", "r²SCAN+rVV10 single point, 52 runs: from 7 s (32 atoms, 2×2×2 k-mesh) to 32 s (32 atoms, 36 k-points) on 16 vCPUs (AMD EPYC), summing to 11 min.", "r²SCAN+rVV10 single point, 60 runs: from 10 s (16 atoms, 2×2×2 k-mesh) to 29 s (24 atoms, 12 k-points) on 4 vCPUs (AMD EPYC), summing to 21 min.", "r²SCAN DFPT permittivity and Born charges with their ground state (4 atoms, 196 k-points, further k-points of its own for the field's response): 34 s on 4 vCPUs (AMD EPYC).", "phono3py and FourPhonon, phonon Boltzmann transport with three-phonon scattering and randomly sampled four-phonon processes, after a fit of force constants to given forces (4 atoms, 3,971 three-phonon q-points): 3.8 min on 16 vCPUs (AMD EPYC).", "Together these used 5.3 vCPU-hours."]}}